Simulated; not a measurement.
{"formula": "CsRbGa2Br8", "space_group": "R-3", "property": "effective masses", "method": {"name": "r²SCAN+rVV10 without spin–orbit coupling or phonons, as the bare bands' conductivity masses, averaged over each edge's carriers at 300 K", "program": "The DFT code and BoltzTraP2 26.3.1", "known_error": "We have no test on bands as narrow as its holes', whose masses depend strongly on the functional, and whose real carriers often hop as small polarons, while in our tests the electrons' masses of 12 semiconductors were 8% off HSE06's."}, "notes": ["A carrier's mass is the harmonic mean over directions.", "The distance to the next band is the least at one k-point, among the states within 0.1 eV of the edge.", "Spin–orbit coupling splits a degenerate valence top, and can make the holes' density-of-states mass lighter.", "The remaining notes are on the crystal's structure and ground state.", "The gap of a halide in r²SCAN+rVV10 is typically 25 to 35% too narrow, by our tests."], "values": {"electron_mass_mₑ": 0.55, "electron_masses_by_direction_mₑ": {"in the ab plane": 0.48, "along c": 0.78}, "electron_density_of_states_mass_mₑ": 0.53, "effective_density_of_conduction_states_at_300_K_per_cm3": 9.8e+18, "conduction_bottom_at": "Γ", "distance_to_the_next_conduction_band_eV": 0.41, "hole_mass_mₑ": 7.2, "hole_masses_by_direction_mₑ": {"in the ab plane": 7.5, "along c": 6.8}, "hole_density_of_states_mass_mₑ": 9.0, "effective_density_of_valence_states_at_300_K_per_cm3": 6.7e+20, "valence_top_at": "Γ", "distance_to_the_next_valence_band_eV": 0.0}, "structure": {"cell": {"a": 7.118, "c": 29.644}, "sites": [["Cs", "3a", 0, 0, 0], ["Rb", "3b", 0, 0, 0.5], ["Ga", "6c", 0, 0, 0.2582], ["Br", "6c", 0, 0, 0.3369], ["Br", "18f", -0.0047, 0.3994, 0.4355]], "relaxed_in": "r²SCAN+rVV10", "starting_structure": "a calculated one from the Alexandria database"}, "ground_state": {"method": "r²SCAN+rVV10", "program": "dft", "energy_above_hull_meV_per_atom": 11, "magnetic_order": "none"}, "notes_on_the_results": {"notes": ["Two bands meet at the valence top, to within 5 meV."]}, "run_times": {"this_property": ["r²SCAN+rVV10 single point with band energies, 5 runs (12 atoms, 25 k-points): from 11 s (bands at 158 k-points) to 24 s (bands at 235 k-points) on 16 vCPUs, summing to 93 s.", "BoltzTraP2, band interpolation and Boltzmann transport (12 atoms, 11 bands, 404 irreducible k-points): 7 s on 4 vCPUs (AMD EPYC).", "Together these used 25 vCPU-minutes."]}}